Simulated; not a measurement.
{"formula": "KSnSb", "space_group": "P6_3mc", "property": "Pockels effect", "method": {"name": "r²SCAN perturbation theory for χ⁽²⁾, the Raman tensors and the Born charges, and r²SCAN+rVV10 finite displacements for the vibrations at Γ, in a clamped cell at 0 K and at low optical frequency", "program": "The DFT code, with our own scripts for combining those by Veithen, Gonze and Ghosez's formula", "known_error": "The error of these figures isn't known, since our tests against measurement counted no such run."}, "notes": ["The values leave out spin–orbit coupling.", "The remaining notes are on the crystal's structure and ground state.", "Without spin–orbit coupling, a narrow gap in r²SCAN+rVV10 of a compound of Sb, Te, Hg or Tl can be too wide as well as too narrow.", "With spin–orbit coupling a gap in r²SCAN+rVV10 is usually too narrow, so it needn't be nearer the real one than the gap without."], "caution": "Some of these results are doubtful; see the notes after them.", "structure": {"cell": {"a": 4.381, "c": 12.975}, "sites": [["K", "2b", "1/3", "2/3", 0], ["Sn", "2a", 0, 0, 0.2009], ["Sb", "2b", "1/3", "2/3", 0.3106]], "relaxed_in": "r²SCAN+rVV10", "starting_structure": "a measured one from the Crystallography Open Database"}, "values": {"largest_r_pm_per_V": null, "largest_n3r_pm_per_V": null, "largest_n3r_over_the_permittivity_along_the_field_pm_per_V": null}, "ground_state": {"method": "r²SCAN+rVV10", "program": "dft", "energy_above_hull_meV_per_atom": 0, "magnetic_order": "none"}, "notes_on_the_results": {"notes": ["This run failed a check, so its figures are only in these notes, as calculated, and aren't given as values. In r²SCAN+rVV10 the least direct gap is only 0.63 eV, under our limit of 0.7 eV, below which a response of third order depends strongly on the gap, and may not be converged.", "The electrons' response keeps r²SCAN's own gap, which is about 0.6 eV on its k-mesh, though a mesh can miss the band edges. The cell is clamped, as above its acoustic resonances, so the part that a piezoelectric strain adds is left out.", "r in pm/V, with its electrons' and its ions' parts in brackets, and x along a and z along c: r₃₃ = +11.8 (+11.4, +0.39), r₅₁ = +0.94 (+0.52, +0.42), r₁₃ = +0.03 (+0.30, −0.28), and symmetry gives the rest.", "The largest coefficient for any polarisation of the light and direction of the field is 11.8 pm/V, for light polarised along c and a field along c. The clamped permittivity along that field is 9.25.", "Of that coefficient, taken as positive, the electrons give +11.4 pm/V and the ions +0.39. The ions' largest parts come from the vibrations at 122 cm⁻¹ (+0.58 pm/V, with its kinetic energy 86% on K) and 177 cm⁻¹ (−0.19 pm/V, with 52% on Sn and 47% on Sb).", "The electrons' refractive index n at low frequency is 3.379 for light polarised across c and 2.577 along it. A field E changes the refractive index n by −n³rE/2.", "The product n³r reaches 202 pm/V, for about the same light and field as r.", "The ratio of n³r to the clamped permittivity along the field reaches 21.8 pm/V, for about the same light and field as r."]}, "run_times": {"this_property": ["r²SCAN DFPT Raman tensors and χ⁽²⁾ with their ground state (6 atoms, 72 k-points, 400-point k-mesh for the density and further k-points of its own for the field's response): 5.2 min on 16 vCPUs (AMD EPYC).", "r²SCAN+rVV10 finite-difference Γ-point phonons with their ground state (6 atoms, 243 k-points): 29 s on 16 vCPUs (AMD EPYC).", "r²SCAN DFPT permittivity and Born charges with their ground state (6 atoms, 243 k-points, further k-points of its own for the field's response): 7.8 min on 4 vCPUs (AMD EPYC 7R13).", "Together these used 2.0 vCPU-hours."]}}